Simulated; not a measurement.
{"formula": "(H3O)HSO4", "space_group": "P2_12_12_1", "property": "spin–orbit splittings at the band edges", "method": {"name": "r²SCAN with spin–orbit coupling", "program": "dft", "known_error": "In our tests on 11 semiconductors with no atom heavier than tellurium, r²SCAN's split-off energies were typically 5% under the measured ones (in Carrier and Wei, arXiv:cond-mat/0403409), while its gaps are usually too narrow, and its spin splittings have had only one test against measurement (Sakano et al., arXiv:1205.3005)."}, "notes": ["The bands, and so the gap, were made self-consistent with spin–orbit coupling, with no atom moved.", "Coordinates of k are in the reciprocal axes of the conventional cell.", "The remaining notes are on the crystal's structure and ground state.", "In a crystal of molecules, the gap in r²SCAN+rVV10 was typically 35 to 45% narrower than by G₀W₀ in our tests."], "structure": {"cell": {"a": 6.904, "b": 6.402, "c": 7.901}, "sites": [["H", "4a", 0.1222, 0.0453, 0.4722], ["H", "4a", 0.138, 0.6497, 0.6819], ["H", "4a", 0.152, -0.0048, 0.0366], ["H", "4a", 0.1964, 0.1324, 0.6626], ["S", "4a", 0.1755, 0.5504, 0.3146], ["O", "4a", 0.0415, 0.5549, 0.174], ["O", "4a", 0.08, 0.52, 0.4784], ["O", "4a", 0.2083, 0.0199, 0.5708], ["O", "4a", 0.1933, 0.2697, 0.816], ["O", "4a", 0.1939, 0.6495, 0.7968]], "relaxed_in": "r²SCAN+rVV10", "starting_structure": "a calculated one from the Materials Project"}, "values": {"r²SCAN_gap_without_the_coupling_eV": 6.72, "r²SCAN_gap_with_the_coupling_eV": 6.71, "valence_top_at": "near k = (0.38, 0, 0)", "conduction_bottom_at": "Γ", "valence_spin_splitting_meV": 6, "conduction_spin_splitting_meV": 0, "conduction_spin_splitting_coefficient_α_eV_Å": "under 0.05"}, "ground_state": {"method": "r²SCAN+rVV10", "program": "dft", "energy_above_hull_meV_per_atom": 0, "magnetic_order": "none"}, "notes_on_the_results": {"notes": ["Without the coupling, neither edge is a threefold level that lies clear of the other bands, so no split-off energy is given.", "Spins at the valence edge: the band's two branches lie 5.9 meV apart. The edge lies 0.114 Å⁻¹ from the zone-boundary point k = (0.5, 0, 0), where time reversal makes them meet, and 9.3 meV higher than the band there. That is more than the splitting, so the edge has been moved by something else, and no linear coefficient describes it. Close to that point the band's branches part by 2αk, with α of 0.14 eV Å along [1 0 0] and next to nothing across it, which doesn't count as the edge's.", "Spins at the conduction edge: the band's two branches lie within 1 meV of each other. Near Γ they have no splitting that is linear in k, or one with a coefficient under 0.05 eV Å."]}, "run_times": {"this_property": ["r²SCAN single point (40 atoms, 36 k-points): 22 s on 4 vCPUs (Intel Xeon).", "r²SCAN single point (40 atoms, 120 k-points): 20 s on 16 vCPUs (Intel Xeon).", "r²SCAN single point with band energies, 2 runs (40 atoms, 36 k-points): 11 s (bands at 56 k-points) and 14 s (bands at 11 k-points) on 16 vCPUs.", "r²SCAN+SOC single point with band energies (40 atoms, 36 k-points, with a search for the band edges over many further k-points): 1.9 min on 16 vCPUs (AMD EPYC).", "Together these used 45 vCPU-minutes."]}}